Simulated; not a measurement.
{"subject": "Diffusion of one Au adatom on bare monoclinic ZrO₂(-111)", "series": ["Adatoms on bare monoclinic ZrO₂(-111), in which the adatom changes", "Au adatoms on bare faces of compounds and semiconductors, in which the substrate changes"], "substrate": "The cell has Zr₃₆O₇₂ and one adatom, in 11.97 × 12.18 Å at 114°, and is 24.3 Å high. The slab was cut from the bulk crystal, with 3 trilayers, of which the lowest is held. Its back is bare. Its lattice constants are r²SCAN+rVV10's. The clean slab was relaxed in each semilocal method, also from one random shake, which found nothing lower by over 0.02 eV.", "method": {"r²SCAN+rVV10": "Plane-wave PAW in the DFT code, with a cutoff of 570 eV (the middle of a smooth one), 2 × 2 k-points centred on Γ, Gaussian smearing of 0.01 eV extrapolated to zero, and a dipole correction. Spin is collinear, with a free moment. Each site and saddle is converged to 0.03 eV/Å on DFT's own forces, and each saddle's DFT curvature along its path is negative or nearly zero, unless a doubt says otherwise. Forces had an SCF tolerance of 1e-6 eV an atom, which is looser than the default. Each energy had the default, and the program's search for lower electronic states.", "rev-vdW-DF2": "Converged in the same way in the same cell, with a cutoff of 510 eV. Its points began at r²SCAN+rVV10's, and it had no search of its own for other sites or paths.", "PBEsol": "Converged in the same way in the same cell, with a cutoff of 510 eV. Its points began at r²SCAN+rVV10's, and it had no search of its own for other sites or paths.", "HSE06+D3(BJ)": "Single points on r²SCAN+rVV10's structures, at 510 eV, with the search for lower electronic states. D3 has its published weights, under which its coefficients can jump along a path, so the barriers are HSE06's without it. Only each route's highest saddle was repeated.", "search": "The learned potential PET-MAD-S v1.6.0 and then PET-OMat-S v1.0.0, corrected to this case's 163 r²SCAN+rVV10 points, proposed the structures. From 30 unlike places it found 8 sites and traced 18 paths between sites. Exchange with the surface's atoms isn't covered. Every energy here is DFT's, but which sites a saddle joins, and the stability of each point in other directions, rest on that corrected potential. One more round let routes stop at minima beneath the surface that lie above the lowest site, and gave no clearly lower route on the corrected potential.", "left_out": "The energies have no zero-point or thermal part, and no spin–orbit coupling. The cell is neutral, and the surface has no defects but those named."}, "known_errors": ["Against 87 measured barriers on flat faces, mostly of metals, r²SCAN+rVV10's median error is 26% (0.08 eV), more often too high than too low, which misses our mark of 20%. Between cases that share an adatom or a substrate and differ by over 0.1 eV, it has the right order in 169 of 186 pairs, with a mean error of 47% of the mean difference. The measurements have errors too, and those of different laboratories sometimes differ severalfold. Only 9 of them aren't on metals (Ge(001), Si(001), TiO2(110), graphene), and there the median error is 31% (0.09 eV), or 26% in PBEsol.", "Against 26 measured adsorption energies of metal atoms, nearly all on metals, r²SCAN+rVV10's median error is 26% (0.53 eV; always guessing the measured median gives 15%), and it binds too strongly in 21. That misses our mark of 10%.", "A harder search from other starts, begun on another potential, was made for 19 random cases of this sort (4 slower ones, on the less symmetric faces above all, had not ended, and may do worse). It changed 1 of 18 barriers by over 0.03 eV (+0.12 eV), and 3 more had a value in only one of the searches. Rearranged structures are only met by chance, and it met one over 0.1 eV below the usual search's lowest in 4 of those cases. In one its lowest site was 0.1 eV (3%) lower.", "Thicker or wider slabs of this sort weren't tried with an adatom."], "meanings": "An adsorption energy is from the clean slab and the free atom, and is negative where the atom binds. A barrier for hopping is the highest saddle on the lowest route that was found from the adatom's lowest site to a copy of it, less that site's energy. A structure counts as rearranged, and not as a site, if an atom of the slab has left its place, or if the adatom lies over 2 Å below where it would touch the slab from above (by covalent radii).", "energies_eV": {"barrier for hopping, in the easiest direction": {"r²SCAN+rVV10": 0.387, "rev-vdW-DF2": 0.302, "PBEsol": 0.327, "HSE06": 0.265}, "barrier for hopping, in any other direction": {"r²SCAN+rVV10": 0.502, "rev-vdW-DF2": 0.427, "PBEsol": 0.446, "HSE06": 0.323}, "adsorption energy": {"r²SCAN+rVV10": -1.428, "rev-vdW-DF2": -1.097, "PBEsol": -1.197, "HSE06+D3(BJ)": -1.143}}, "agreement_between_methods": ["The barrier for hopping spans 0.122 eV among these 4 methods, or 38% of their mean size.", "The adsorption energy spans 0.331 eV among these 4 methods, or 27% of their mean size.", "They agree on the sign of each energy that more than one of them gives."], "rates_per_second": {"about": "At 25, 100, 250 and 400 °C, for crossing one copy of that saddle from the site that its barrier counts from, by transition-state theory with no tunnelling or recrossing. Every method takes r²SCAN+rVV10's prefactors, which treat the adatom alone, on a held slab, as a quantum harmonic oscillator. The prefactors haven't been checked against measurements, and an error of 0.1 eV in a barrier changes a rate 49-fold at 25 °C and 5.6-fold at 400 °C.", "hopping, in the easiest direction": {"prefactor": "1.9e12, 1.9e12, 1.9e12, 1.9e12 (from vibrations of 1.0, 2.1 and 2.9 THz at the site, and 1.5 and 2.2 THz across the saddle)", "r²SCAN+rVV10": "5.5e5, 1.1e7, 3.6e8, 2.4e9", "rev-vdW-DF2": "1.5e7, 1.6e8, 2.4e9, 1.1e10", "PBEsol": "5.7e6, 7.4e7, 1.4e9, 6.8e9", "HSE06": "6.4e7, 5.1e8, 5.4e9, 2.0e10", "fastest_over_slowest": "1.2e2, 44, 15, 8.2"}, "hopping, in any other direction": {"prefactor": "2.4e12, 2.4e12, 2.4e12, 2.4e12 (from vibrations of 1.0, 2.1 and 2.9 THz at the site, and 1.0 and 2.8 THz across the saddle)", "r²SCAN+rVV10": "8.0e3, 4.0e5, 3.6e7, 4.2e8", "rev-vdW-DF2": "1.5e5, 4.2e6, 1.9e8, 1.5e9", "PBEsol": "7.1e4, 2.3e6, 1.2e8, 1.1e9", "HSE06": "8.5e6, 1.1e8, 1.9e9, 9.3e9", "fastest_over_slowest": "1.1e3, 2.6e2, 53, 22"}}, "routes_in_r²SCAN+rVV10": {"barrier for hopping, in the easiest direction": "On the corrected potential the route has 6 moves, of 2.7, 2.3, 0.5, 1.6, 1.5 and 2.7 Å, and advances by (5.6, -3.7) Å.", "barrier for hopping, in any other direction": "On the corrected potential the route has 6 moves, of 2.7, 1.5, 1.6, 0.5, 2.8 and 2.5 Å, and advances by (0.7, 7.4) Å."}, "sites_and_saddles_in_r²SCAN+rVV10": {"lowest site": {"nearest_neighbours_A": "1 O at 2.18, 1 Zr at 2.86", "height_over_the_clean_slab's_outermost_atom_A": 1.08, "most_displaced_atom_of_the_slab": "O, by 0.40 Å", "adatom's_Bader_charge_e": -0.11, "adatom's_Hirshfeld_moment_muB": 0.66, "cell's_moment_muB": 1.0, "highest_filled_and_lowest_empty_level_at_the_sampled_k_points_from_the_vacuum_eV": {"r²SCAN+rVV10": [-5.45, -4.03], "HSE06+D3(BJ)": [-5.53, -3.57]}, "atoms_around_the_adatom_A": "Au 0.00 0.00 0.00; O -1.10 -1.57 -1.04; Zr 0.54 1.42 -2.43; O -1.49 0.86 -2.38; O 2.52 1.02 -1.69; O 0.97 -0.58 -3.04; Zr -2.72 -0.76 -2.02; O 1.82 -2.59 -1.53; Zr -0.02 -2.52 -2.56; O -0.60 3.20 -2.11; Zr 3.03 -1.02 -2.23"}, "saddle of the hop in the easiest direction": {"energy_over_the_lowest_site_eV": 0.387, "nearest_neighbours_A": "1 O at 2.46, 1 O at 2.69, 1 Zr at 2.81", "height_over_the_clean_slab's_outermost_atom_A": 1.35, "most_displaced_atom_of_the_slab": "O, by 0.16 Å", "adatom's_Bader_charge_e": -0.06, "adatom's_Hirshfeld_moment_muB": 0.72, "cell's_moment_muB": 1.0, "highest_filled_and_lowest_empty_level_at_the_sampled_k_points_from_the_vacuum_eV": {"r²SCAN+rVV10": [-5.64, -4.46], "HSE06+D3(BJ)": [-5.69, -3.97]}, "adatom's_rough_share_of_the_motion_along_the_path": 0.89, "atoms_around_the_adatom_A": "Au 0.00 0.00 0.00; O -1.29 0.99 -1.85; O 1.44 1.83 -1.35; Zr -0.66 -1.23 -2.44; O 1.37 -0.61 -2.65; Zr -0.04 2.82 -2.28; O 0.60 -2.95 -2.27; O -1.87 -2.79 -1.79; Zr 2.59 1.06 -2.81"}, "saddle of the hop in another direction": {"energy_over_the_lowest_site_eV": 0.502, "nearest_neighbours_A": "1 O at 2.18, 1 O at 2.93, 1 Zr at 3.19, 1 O at 3.44, 1 Zr at 3.78", "height_over_the_clean_slab's_outermost_atom_A": 1.71, "most_displaced_atom_of_the_slab": "O, by 0.09 Å", "adatom's_Bader_charge_e": -0.13, "adatom's_Hirshfeld_moment_muB": 0.77, "cell's_moment_muB": 1.0, "highest_filled_and_lowest_empty_level_at_the_sampled_k_points_from_the_vacuum_eV": {"r²SCAN+rVV10": [-5.15, -3.7], "HSE06+D3(BJ)": [-5.11, -3.25]}, "adatom's_rough_share_of_the_motion_along_the_path": 0.93, "atoms_around_the_adatom_A": "Au 0.00 0.00 0.00; O 1.04 0.87 -1.71; O -1.78 -0.14 -2.33; Zr -0.57 1.76 -2.60; O 0.86 -1.62 -2.91; Zr -1.17 -2.20 -2.84; Zr 2.11 0.01 -3.20"}, "other site 1": {"energy_over_the_lowest_site_eV": 0.103, "nearest_neighbours_A": "1 O at 2.20, 1 Zr at 2.92, 1 Zr at 3.03", "height_over_the_clean_slab's_outermost_atom_A": 1.21, "most_displaced_atom_of_the_slab": "O, by 0.14 Å", "adatom's_Bader_charge_e": -0.15, "adatom's_Hirshfeld_moment_muB": 0.68, "cell's_moment_muB": 1.0, "highest_filled_and_lowest_empty_level_at_the_sampled_k_points_from_the_vacuum_eV": {"r²SCAN+rVV10": [-5.88, -4.4]}, "atoms_around_the_adatom_A": "Au 0.00 0.00 0.00; O 0.79 -1.06 -1.76; Zr -1.19 -0.55 -2.61; Zr 1.96 0.99 -2.09; O 0.80 2.88 -1.67; O 0.08 0.99 -3.32; O -2.34 1.26 -2.49; O 3.47 0.06 -1.20; O -3.10 -1.07 -2.13; Zr -1.08 2.91 -2.64; Zr 1.34 -3.09 -2.38; O -0.73 -2.57 -3.15"}}, "clean_surface": {"band_edges_on_a_Γ_centred_2x2_mesh_from_the_vacuum_eV": {"r²SCAN+rVV10": [-6.85, -2.73], "HSE06+D3(BJ)": [-7.54, -2.34]}, "the_same_at_the_k_points_of_the_adatom's_runs,_which_can_miss_the_edges": {"r²SCAN+rVV10": [-6.85, -2.73], "HSE06+D3(BJ)": [-7.54, -2.34]}}, "free_atom": {"moment_muB": {"r²SCAN+rVV10": 1.0, "rev-vdW-DF2": 1.0, "PBEsol": 1.0, "HSE06+D3(BJ)": 1.0}}, "run_times": ["r²SCAN+rVV10 relaxation of a clean slab (108 atoms): 218 s on 16 vCPUs (AMD EPYC).", "search for sites and paths on the learned potential PET-MAD-S v1.6.0 (109 atoms): 1,468 s on 16 vCPUs (Intel Xeon).", "r²SCAN+rVV10 single points that steer the search in the DFT code, 33 runs (109 atoms): 96 to 577 s each on 16 vCPUs (AMD EPYC, AMD EPYC 9755, Intel Xeon, Intel Xeon 6975P-C).", "search for sites and paths on the learned potential PET-OMat-S v1.0.0, corrected to the DFT points so far, 10 runs (109 atoms): 2,182 to 4,400 s each on 16 vCPUs (AMD EPYC).", "r²SCAN+rVV10 points that settle a minimum, and its search for lower states, in the DFT code, 2 runs (109 atoms): 749 to 2,487 s each on 16 vCPUs (AMD EPYC, Intel Xeon).", "r²SCAN+rVV10 points that settle a saddle, and its search for lower states, in the DFT code, 10 runs (109 atoms): 693 to 6,938 s each on 16 vCPUs (AMD EPYC, Intel Xeon).", "r²SCAN+rVV10 points that settle a saddle, and its search for lower states, in the DFT code, 3 runs (109 atoms): 38 to 69 s each on one H100.", "r²SCAN+rVV10 single points that steer the search in the DFT code (109 atoms): 14 s on one H100.", "r²SCAN+rVV10 single point of a clean slab, with the search for lower states, in the DFT code (108 atoms): 150 s on 16 vCPUs (AMD EPYC).", "r²SCAN+rVV10 states of a free atom in the DFT code (1 atoms): 41 s on 8 vCPUs (AMD EPYC).", "r²SCAN+rVV10 single point of a clean slab, for its band edges, in the DFT code (108 atoms): 8 s on one H200.", "r²SCAN+rVV10 single points for the adatom's vibrations in the DFT code, 3 runs (109 atoms): 33 to 34 s each on one H100.", "rev-vdW-DF2 relaxation of a clean slab, 2 runs (108 atoms): 67 to 206 s each on 16 vCPUs (AMD EPYC).", "rev-vdW-DF2 single point of a clean slab, with the search for lower states, in the DFT code (108 atoms): 173 s on 16 vCPUs (AMD EPYC).", "rev-vdW-DF2 states of a free atom in the DFT code (1 atoms): 26 s on 8 vCPUs (AMD EPYC).", "rev-vdW-DF2 points that settle a minimum, and its search for lower states, in the DFT code, 2 runs (109 atoms): 37 to 38 s each on one H100.", "rev-vdW-DF2 points that settle a saddle, and its search for lower states, in the DFT code, 5 runs (109 atoms): 41 to 109 s each on one H100.", "PBEsol relaxation of a clean slab, 2 runs (108 atoms): 64 to 181 s each on 16 vCPUs (AMD EPYC).", "PBEsol single point of a clean slab, with the search for lower states, in the DFT code (108 atoms): 227 s on 16 vCPUs (Intel Xeon).", "PBEsol states of a free atom in the DFT code (1 atoms): 11 s on 8 vCPUs (AMD EPYC).", "PBEsol points that settle a minimum, and its search for lower states, in the DFT code, 2 runs (109 atoms): 33 to 44 s each on one H100.", "PBEsol points that settle a saddle, and its search for lower states, in the DFT code, 5 runs (109 atoms): 48 to 119 s each on one H100.", "HSE06+D3(BJ) single point of a clean slab, with the search for lower states, in the DFT code (108 atoms): 49 s on one H200.", "HSE06+D3(BJ) states of a free atom in the DFT code (1 atoms): 36 s on 8 vCPUs (AMD EPYC).", "HSE06+D3(BJ) single point of a clean slab, for its band edges, in the DFT code (108 atoms): 12 s on one H200.", "HSE06+D3(BJ) single points, with the search for lower states, in the DFT code (109 atoms): 155 s on one H100."]}